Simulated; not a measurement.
{"formula": "Pt3In", "space_group": "Pm-3m", "property": "phonon-limited electrical resistivity", "method": {"name": "Harmonic phonons and their coupling to the electrons by linear response in r²SCAN, without spin–orbit coupling, and then the Boltzmann equation, whose result our own script scales to the converged plasma energy", "program": "dft", "known_error": "In our tests it gave 0.35 to 1.6 times the measured resistivities of 37 compounds, and typically 0.85 times."}, "notes": ["The mesh of phonons stands for a supercell 12 Å wide. The electrons' smearing of 0.4 eV, with which the phonons were calculated, can hide a weak charge-density wave. For the sums over the Fermi surface, the phonons and their coupling were interpolated onto a much denser mesh.", "The wire is a square one along an edge of the cubic cell, whose walls scatter every electron diffusely. Wires in other directions may differ: in our two tests on cubic metals, they gave up to 7% more in NiAl, and about twice as much in ReO₃.", "Spin–orbit coupling is left out, which may matter with Pt.", "In our tests on 20 superconductors, λ in r²SCAN was typically 1.5 times the value inferred from experiment."], "caution": "Some of these results are doubtful; see the notes after them.", "values": {"resistivity_300K_microohm_cm": 21, "resistivity_rise_300K_percent_per_K": 0.34, "resistivity_77K_microohm_cm": 4.4, "resistivity_of_8nm_wire_along_best_of_three_axes_300K_microohm_cm": 34, "current_weighted_mean_free_path_300K_nm": 5.6, "drude_lifetime_300K_fs": 9.2, "electronic_thermal_conductivity_by_wiedemann_franz_300K_W_per_m_K": 35, "plasma_energy_eV": 5.0, "root_mean_square_fermi_speed_1e6_m_per_s": 0.44, "states_of_both_spins_at_fermi_level_per_eV_per_atom": 0.81, "electron_phonon_coupling_lambda": 0.43, "transport_electron_phonon_coupling": 0.46, "phonon_energy_below_which_half_of_the_transport_coupling_lies_meV": 10, "phonon_energy_below_which_half_of_the_resistivity_at_77K_lies_meV": 9.9}, "structure": {"cell": {"a": 4.014}, "sites": [["Pt", "3c", 0, 0.5, 0.5], ["In", "1a", 0, 0, 0]], "relaxed_in": "r²SCAN", "starting_structure": "a measured one from the Crystallography Open Database"}, "ground_state": {"method": "r²SCAN", "program": "dft", "energy_above_hull_meV_per_atom": 0, "magnetic_order": "none"}, "notes_on_the_results": {"notes": ["In μΩ cm, the resistivity is 1207 times the transport coupling, λ_tr, over the square of the plasma energy in eV, times 0.98 for how fully 300 K excites the phonons, and times 0.97 for the rest: the current favours the states that scatter least, and the bands change within kT of the Fermi level. The rise with temperature and the value at 77 K are by Ziman's formula, which at 77 K lay 10 to 80% above the full Boltzmann equation in our tests.", "The mean free path isn't scaled to the converged plasma energy, and its convergence with the mesh for the Fermi surface wasn't checked. With an eighth of the points on the mesh for the Fermi surface, the resistivity comes out within 1%, and the wire's differs by under 1%. The full mesh's density of states is within 3% of the converged one. The phonons' own mesh wasn't refined. The phonons were calculated directly at none of the wavevectors that would double the primitive cell, so an instability there could be missed.", "The remaining notes are on the crystal's structure and ground state.", "Learned potentials relaxed some other structures of this formula and put them higher, and DFT didn't calculate them, so one may still be lower."]}, "run_times": {"this_property": ["r²SCAN single point (4 atoms, 128 k-points): 5 s on 4 vCPUs (AMD EPYC).", "r²SCAN relaxation, 2 runs (4 atoms): 4 s (9×9×9 k-mesh, 2 steps) and 7 s (3,456 k-points, 4 steps) on 4 vCPUs (AMD EPYC).", "r²SCAN DFPT electron–phonon coupling with its ground state, Boltzmann resistivity and Eliashberg equations (4 atoms, 9×9×9 k-mesh, 3×3×3 q-mesh, 24×24×24 fine k- and q-mesh): 3.4 min on 16 vCPUs (AMD EPYC).", "Together these used 56 vCPU-minutes."]}}